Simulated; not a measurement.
{"formula": "Y4CTeSe2", "space_group": "P2/m", "property": "Bader charges", "method": {"name": "r²SCAN, with Bader's analysis of the density", "program": "our DFT code", "known_error": "In our tests on over 100 crystals, our DFT code's and VASP's mean charges of an element differed by 0.01 e in the median, and by about 0.3 e at most, in perchlorates, where our DFT code's match a calculation with all the electrons."}, "notes": ["Sites are numbered by element in the order of the structure's list, and are given only where an element's atoms differ by 0.05 e or more.", "A Bader charge is not an oxidation state: in a salt it's usually smaller, and in an alloy it also counts how the atoms share the space.", "Our own script averages the atoms' charges, and gives any maximum of the density on a bond between two like atoms of a non-metal or metalloid to those atoms.", "Electrons between the atoms, as in an electride, count as an atom's unless the density has a maximum there.", "The values leave out spin–orbit coupling."], "structure": {"cell": {"a": 6.978, "b": 3.975, "c": 7.241, "beta": 109.28}, "sites": [["Y", "2m", 0.2302, 0, 0.7971], ["Y", "2n", 0.2158, 0.5, 0.2061], ["C", "1a", 0, 0, 0], ["Te", "1f", 0, 0.5, 0.5], ["Se", "1e", 0.5, 0.5, 0], ["Se", "1g", 0.5, 0, 0.5]], "relaxed_in": "r²SCAN", "starting_structure": "a calculated one from the Alexandria database"}, "values": {"mean_charges_e": {"Y": 1.74, "C": -2.42, "Te": -1.46, "Se": -1.54}, "charges_of_unlike_sites_e": {"Y1": 1.69, "Y2": 1.78, "Se1": -1.63, "Se2": -1.44}, "mean_basin_volumes_Å3": {"Y": 15.9, "C": 23.6, "Te": 36.4, "Se": 33.0}}, "ground_state": {"method": "r²SCAN", "program": "our DFT code", "energy_above_hull_meV_per_atom": 90, "magnetic_order": "none"}, "run_times": {"this_property": ["Our DFT code, r²SCAN single point with Bader charges (8 atoms, 480 k-points): 12 s on 16 vCPUs (AMD EPYC)."]}}